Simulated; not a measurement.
{"film": "amorphous In–Ga oxide (In:Ga = 3:1)", "defect": "one F in place of an O", "method": "Plane-wave PAW DFT in our DFT code, at the one k-point (¼, ¼, ¼) and at the film's own fixed lattice. r²SCAN found the structures, with the middle of a smooth cutoff at 330 eV in the searches and then at 540 eV. HSE06, DD-PBE0 and HISS are single points at those structures, at 510 eV. DD-PBE0 has 1/ε∞ = 0.255 of exact exchange, by the film's calculated ε∞, and HISS is a double range-separated hybrid. An even number of electrons was relaxed without spin, and then tested for a lower magnetic state in r²SCAN, but not in the hybrids. \"HSE06, relaxed\" is no single point, but has each structure converged again in HSE06. At each charge DFT relaxed starting structures about the site. Where a first round of those gave a form of the wanted sort, with an even number of electrons, a learned potential proposed more. The lowest form of that sort was taken, which needn't be the lowest in the cell. Where hops were searched, it then settled, step by step, into any lower minimum that it reaches with its charge kept, either over less than 0.2 eV or, if that minimum is no hop away, by a way no higher than its lowest hop. The film wasn't annealed about it. At +1 it's the ion F⁻ at the chosen O's site, or within 2.5 Å of it. At −1, r²SCAN searched for a form that traps two further electrons on metals, of which one lies within 4.2 Å of that site or of the ion. Where there is none, or the level (+1/−1) lies over the conduction edge, it's a shallow donor as far as this search shows, and any such trap is at most metastable. Its starts had the ion at or beside its site, so that form and level are for an ion that has had no time to diffuse away. Parting into a neutral vacancy and a distant ion is often lower, and is estimated apart, where both were calculated. That adds the vacancy's formation energy to that of the added ion that is its cell's lowest in r²SCAN, with no interaction or barrier. Charge 0 wasn't searched, since all three traps of one electron that we tested gave it to the band in a larger cell. A formation energy has the Fermi level at the same method's conduction edge, counts F from ½F₂ and O from ½O₂ at rest, and has Kumagai and Oba's correction for a charge's images. A level (q/q′) is the Fermi level at which those charges' lowest forms tie. Unless they say otherwise, levels are counted from the same method's conduction edge in the perfect cell, with its atoms at rest, so a positive one is in the band. The valence edge is that cell's highest filled level, and a level under it means that the holes would rather be in the band. Two charges' forms may lie at different places, and what is calculated from both then includes the energy of that move. A site that has no such form, as one that traps nothing, has no value. Two sites that lead to one form count once. Each quantity is over the sites that have it in all the methods shown, if there are at least four, and a method that lacks over a fifth of its sites isn't shown. Any groups are by the metals about the defect's anion, or for a level or a filling about the O that was taken out.", "film's_making": "The film is modelled by 8 cubic, periodic and stoichiometric cells of 180 atoms, with no surface and no hydrogen of their own. A learned potential cooled each from a melt, at 10 K/ps from 1,900 to 700 K, at no pressure. r²SCAN relaxed the cells to zero pressure, though a cube keeps a shear stress of about 1 GPa, and aged them: it put a vacancy (neutral, and +2) or a proton at each O, or a hydride beside each metal atom, relaxed, undid that and relaxed again, and kept any form that was over 0.04 eV lower with no O–O or metal–metal bond. A wider search can still find lower ones. A sputtered or ALD film isn't made so, and its structure may differ.", "known_errors": {"levels": "At 30 sites of ten such defects in three compositions, r²SCAN's search was repeated with up to twice the starts and other random shakes. Of their 55 forms, 51 kept their energy within 0.05 eV. The other four differed by 0.3 to 0.5 eV (20 to 35% of r²SCAN's mean gap), two each way, so a search can miss a lower form. The two that fell were among the five traps beside F or Cl, so the level (+1/−1) may well be too high, there by 0.15 eV. In cells four times as large, relaxed again in r²SCAN at the lower cutoff and with no new search, 55 formation energies moved by 0.13 eV, and 39 levels by 0.12 (root mean squares; both about 9% of that gap). Those of charged added O, of two holes and of two trapped electrons moved by up to 0.5. At the same structures, 16 r²SCAN levels differed in VASP by 0.04 eV, and 47 formation energies by 0.08 (root mean squares; 3 and 6% of that gap). From each method's conduction edge, 27 two-electron levels of added O, and of N, F or Cl in an O's place, lay on average 0.60 eV higher in r²SCAN than in the RPA with G₀W₀'s edge, and 0.42 higher in HSE06 (20 and 14% of G₀W₀'s gap). DD-PBE0's and HISS's differed from the RPA's by 2 and 4% of it (root mean squares)."}, "lab_check": {"levels": "No energy or level of this defect in an amorphous film was compared with a measurement, so those and their trends with composition are unchecked. In crystals, the enthalpies of making ZnF₂ and GaF₃ from their metals' oxides and F₂, with O₂ given off, were compared with measured ones, at 298 K and with r²SCAN's harmonic modes. HSE06's were 2.5% off (0.05 eV for each F; a root mean square), within our bar of 0.2 eV, r²SCAN's and DD-PBE0's 3%, and HISS's 6%. In crystalline In₂O₃ and ZnO, r²SCAN's search found no form that traps further electrons. That agrees with measured films of In₂O₃ and (Mg,Zn)O, in which F is a shallow donor, though most of their F gives no carrier. HSE06's gap of amorphous InGaZnO₄ is 21% under measured ones, and DD-PBE0's and HISS's are 8 to 9% over."}, "density_g/cm³": 6.51, "sites": "16 in 8 cells, each an O that was chosen at random, apart from its cell's others", "of_which_had_their_hops_searched,_and_so_could_settle_lower": 16, "mean_gap_eV": {"r²SCAN": 1.3, "HSE06": 2.27, "DD-PBE0": 3.01, "HISS": 3.22, "HSE06, relaxed": 2.33}, "sites_with_a_form_from_r²SCAN's_search,_by_charge": {"+1": 16, "−1": 14}, "sites_with_no_trap_for_further_electrons_at_the_defect_in_r²SCAN,_which_alone_searched_them": 2, "sites_with_both_even_charges,_by_the_stablest_at_the_conduction_edge": {"r²SCAN": {"+1": 14}, "HSE06": {"+1": 14}, "DD-PBE0": {"+1": 14}, "HISS": {"+1": 14}, "HSE06, relaxed": {"+1": 13}}, "the level (+1/−1) from the conduction edge, in eV": {"sites": 13, "mean": {"r²SCAN": 1.46, "HSE06": 1.33, "DD-PBE0": 1.02, "HISS": 1.07, "HSE06, relaxed": 1.27}, "standard_deviation": {"r²SCAN": 0.41, "HSE06": 0.41, "DD-PBE0": 0.41, "HISS": 0.42, "HSE06, relaxed": 0.41}, "least": {"r²SCAN": 0.87, "HSE06": 0.75, "DD-PBE0": 0.45, "HISS": 0.45, "HSE06, relaxed": 0.69}, "most": {"r²SCAN": 2.09, "HSE06": 1.92, "DD-PBE0": 1.61, "HISS": 1.63, "HSE06, relaxed": 1.83}, "HSE06's_mean_by_the_metals": {"In3Ga": "1.35 at 4 sites", "InGa2": "1.24 at 3 sites"}, "note": "It leaves out the 2 at which r²SCAN found no trap. At 13 of the 13 the trap is shallow in r²SCAN, and a larger cell may not hold it."}, "the formation energy at charge +1, in eV": {"sites": 16, "mean": {"r²SCAN": -1.31, "HSE06": -1.15, "DD-PBE0": -0.83, "HISS": -0.78, "HSE06, relaxed": -1.1}, "standard_deviation": {"r²SCAN": 0.38, "HSE06": 0.39, "DD-PBE0": 0.39, "HISS": 0.43, "HSE06, relaxed": 0.39}, "least": {"r²SCAN": -2.0, "HSE06": -1.89, "DD-PBE0": -1.57, "HISS": -1.62, "HSE06, relaxed": -1.85}, "most": {"r²SCAN": -0.66, "HSE06": -0.48, "DD-PBE0": -0.16, "HISS": -0.08, "HSE06, relaxed": -0.43}, "HSE06's_mean_by_the_metals": {"In2Ga": "-1.09 at 4 sites", "In3": "-1.39 at 4 sites", "In3Ga": "-1.13 at 3 sites"}, "note": "At 2 of the 16 sites r²SCAN found no trap for further electrons at the defect."}, "the formation energy at charge −1, in eV": {"sites": 13, "mean": {"r²SCAN": 1.63, "HSE06": 1.52, "DD-PBE0": 1.22, "HISS": 1.38, "HSE06, relaxed": 1.46}, "standard_deviation": {"r²SCAN": 0.71, "HSE06": 0.7, "DD-PBE0": 0.7, "HISS": 0.73, "HSE06, relaxed": 0.72}, "least": {"r²SCAN": 0.57, "HSE06": 0.58, "DD-PBE0": 0.29, "HISS": 0.47, "HSE06, relaxed": 0.47}, "most": {"r²SCAN": 2.61, "HSE06": 2.49, "DD-PBE0": 2.18, "HISS": 2.38, "HSE06, relaxed": 2.47}, "HSE06's_mean_by_the_metals": {"In2Ga": "1.84 at 4 sites", "InGa": "1.62 at 3 sites"}, "note": "At 2 of the 16 sites r²SCAN found no trap for further electrons at the defect. At 13 of the 13 the trap is shallow in r²SCAN, and a larger cell may not hold it."}, "the Fermi level at which the ion at charge +1 would take two electrons and part into a neutral vacancy and a distant ion, from the conduction edge, in eV": {"sites": 12, "mean": {"r²SCAN": 1.09, "HSE06": 0.96, "DD-PBE0": 0.64, "HISS": 0.65, "HSE06, relaxed": 0.91}, "standard_deviation": {"r²SCAN": 0.21, "HSE06": 0.2, "DD-PBE0": 0.2, "HISS": 0.22, "HSE06, relaxed": 0.2}, "least": {"r²SCAN": 0.71, "HSE06": 0.63, "DD-PBE0": 0.31, "HISS": 0.38, "HSE06, relaxed": 0.58}, "most": {"r²SCAN": 1.6, "HSE06": 1.45, "DD-PBE0": 1.14, "HISS": 1.23, "HSE06, relaxed": 1.41}, "HSE06's_mean_by_the_metals": {"In3Ga": "0.89 at 4 sites", "InGa2": "0.82 at 3 sites"}, "note": "Those that have it needn't be typical. At 5 of the 12 the vacancy is shallow in r²SCAN."}, "the energy of filling the same site's vacancy from ½F₂, from charge 0 to +1, with electrons at the conduction edge, in eV": {"sites": 12, "mean": {"r²SCAN": -5.02, "HSE06": -4.66, "DD-PBE0": -4.38, "HISS": -4.78, "HSE06, relaxed": -4.6}, "standard_deviation": {"r²SCAN": 0.39, "HSE06": 0.37, "DD-PBE0": 0.37, "HISS": 0.37, "HSE06, relaxed": 0.37}, "least": {"r²SCAN": -5.72, "HSE06": -5.34, "DD-PBE0": -5.07, "HISS": -5.55, "HSE06, relaxed": -5.28}, "most": {"r²SCAN": -4.26, "HSE06": -3.97, "DD-PBE0": -3.7, "HISS": -4.2, "HSE06, relaxed": -3.91}, "HSE06's_mean_by_the_metals": {"In3Ga": "-4.50 at 4 sites", "InGa2": "-4.43 at 3 sites"}, "note": "Those that have it needn't be typical."}, "the energy of filling the same site's vacancy from ½F₂, from charge +2 to +1, with electrons at the conduction edge, in eV": {"sites": 14, "mean": {"r²SCAN": -4.08, "HSE06": -3.98, "DD-PBE0": -4.33, "HISS": -4.69, "HSE06, relaxed": -4.0}, "standard_deviation": {"r²SCAN": 0.43, "HSE06": 0.48, "DD-PBE0": 0.49, "HISS": 0.59, "HSE06, relaxed": 0.48}, "least": {"r²SCAN": -4.68, "HSE06": -4.82, "DD-PBE0": -5.17, "HISS": -5.78, "HSE06, relaxed": -4.83}, "most": {"r²SCAN": -3.44, "HSE06": -3.35, "DD-PBE0": -3.68, "HISS": -3.74, "HSE06, relaxed": -3.37}, "HSE06's_mean_by_the_metals": {"In3Ga": "-3.88 at 5 sites", "InGa2": "-3.84 at 3 sites"}}}